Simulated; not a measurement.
{"formula": "SrU2S5", "space_group": "P2_1/c", "property": "lattice thermal conductivity", "of": {"temperature_K": 300}, "method": {"name": "the phonons' Boltzmann equation with three-phonon, four-phonon and isotope scattering but none by spins, and wave-like tunnelling between branches, on forces from r²SCAN", "program": "The DFT code, phono3py 4.13 and FourPhonon 1.3, with our own scripts for the force constants", "known_error": "Our test against measurement left out runs that failed such a check."}, "notes": ["The crystal is taken as perfectly ordered, and any mixing of its elements on one kind of site, as in a solid solution, would usually lower the conductivity, and greatly if their masses differ widely.", "The forces are those of the ferromagnetic state that was calculated, at 0 K. Heat that the spins carry is left out, and so is their scattering of phonons. That scattering would lower the lattice's part, above all where the spins are disordered. In our test at 300 K, MnF₂, MnO and MnTe, and NiO and Fe₂O₃ with a U, came out at 0.7 to 1.4 times their measured conductivities, but Cr₂O₃ at 3.4 times.", "An element's sites are numbered in the order in which the structure lists them.", "Wavevectors q are in the reciprocal axes of the conventional cell.", "The vibrations are calculated without spin–orbit coupling, which can shift them with such heavy atoms.", "The remaining notes are on the crystal's structure and ground state.", "A partly filled 5f shell has several states in r²SCAN, and a calculation can end in one that is up to 0.1 eV per atom above the lowest, with another gap and another ranking of the magnetic orders.", "The ground state's moments on uranium are the spins alone, without the orbital moments that spin–orbit coupling brings. The real moments on uranium, and their order, may be quite different, or they may vanish.", "r²SCAN puts the filled 5f levels of uranium too high and the empty ones too low, so the real gap may be much wider than r²SCAN's.", "The ground state's band edges weren't searched for again with spin–orbit coupling, so its gap with that may be too wide. The ground state's two gaps alone don't show whether spin–orbit coupling has inverted the bands.", "r²SCAN can choose the wrong magnetic order, or give one to a crystal that really has none."], "caution": "Some of these results are doubtful; see the notes after them.", "structure": {"cell": {"a": 8.287, "b": 7.511, "c": 11.816, "beta": 90.37}, "sites": [["Sr", "4e", 0.007, 0.0435, 0.3282], ["U", "4e", 0.2505, 0.5676, 0.4925], ["U", "4e", 0.4979, 0.5179, 0.1783], ["S", "4e", 0.0375, 0.1746, 0.0808], ["S", "4e", 0.2667, 0.692, 0.7154], ["S", "4e", 0.2749, 0.1641, 0.8117], ["S", "4e", 0.2836, 0.5448, 0.9984], ["S", "4e", 0.4594, 0.1584, 0.1004]], "relaxed_in": "r²SCAN", "starting_structure": "a calculated one from the Materials Project"}, "values": {"conductivity_W_per_m_K": null}, "ground_state": {"method": "r²SCAN", "program": "dft", "energy_above_hull_meV_per_atom": 0, "magnetic_order": "ferromagnetic"}, "notes_on_the_results": {"notes": ["The conductivity isn't settled, since the fitted force constants miss the harmonic forces by 5.5%, where the limit is 5%. That is a failure of the fit, which in a magnet or a metal can come of the electrons changing their state as the atoms move.", "The fitted force constants miss the cubic forces by 36.3%, where the limit is 25%. That is a failure of the fit, which in a magnet or a metal can come of the electrons changing their state as the atoms move. The solution itself came to 1.64 W/(m K), as a mean over directions. That and the figures below may be far off, and count as no values. The force constants were fitted to the forces in 68 randomly displaced supercells, without the long-range forces of Born charges, for which the crystal's gap in r²SCAN is too narrow.", "By direction, the solution came to 1.54 W/(m K) along a, 1.66 along b and 1.72 along c.", "The heat capacity is 1.69 MJ/(m³ K). In displacements as large as classical thermal motion's, the cubic forces are 18% of the harmonic ones. The strongest bonds set that figure, which says little of a loosely held atom. Over all the modes, most of which carry little heat, the phonons' widths are on average 2.4% of their frequencies. Four-phonon collisions make 4% of the scattering of those that carry the heat.", "Half of the heat is carried by phonons below 34 cm⁻¹, and nine tenths below 88, in a spectrum that reaches 307. Half is carried by free paths of over 34 nm, in modes that hold 0.50% of the heat capacity. Half is carried by phonons that are faster than 2.1 km/s, and half by those that live longer than 15 ps. These medians follow whichever modes still carry the heat, so more scattering can raise them.", "By frequency, in steps of 20 cm⁻¹ from zero, the shares of the heat are 14, 49, 19, 5, 5 and 3%, with 4% above 120. By branch, counted from the lowest at each wavevector, the first 6 carry 27, 24, 22, 3, 4 and 1%, and the other 90 together 18%.", "These are the 8 modes with the largest shares of the heat on this mesh of 175 wavevectors, each with its number of equivalent wavevectors, its frequency, speed and lifetime, and their joint share: branch 3 at q = (0, 0, 1/5), ×2, 22 cm⁻¹, 3.7 km/s, 48 ps, 4.3%; branch 3 at q = (1/5, 0, 0), ×2, 34 cm⁻¹, 4.0 km/s, 21 ps, 3.4%; branch 3 at q = (0, 1/7, 1/5), ×4, 33 cm⁻¹, 3.5 km/s, 21 ps, 3.3%; branch 3 at q = (0, 1/7, 0), ×2, 26 cm⁻¹, 4.0 km/s, 27 ps, 3.3%; branch 1 at q = (0, 0, 1/5), ×2, 13 cm⁻¹, 2.2 km/s, 95 ps, 3.1%; branch 1 at q = (0, 1/7, 0), ×2, 14 cm⁻¹, 2.1 km/s, 69 ps, 2.4%; branch 2 at q = (1/5, 1/7, 0), ×4, 23 cm⁻¹, 2.2 km/s, 31 ps, 2.3%; branch 1 at q = (0, 1/7, 1/5), ×4, 19 cm⁻¹, 2.2 km/s, 30 ps, 2.0%. The modes nearest Γ also stand for the longer waves that the mesh misses, so their shares, and those of the lowest frequencies, depend on the mesh.", "It would be 4% higher without four-phonon scattering, the same with one isotope of each element, and the same by relaxation times, which treat every collision as resisting the flow. Tunnelling between modes gives 13% of it, or 0.22 W/(m K), which is left out of the shares of the heat above. Our own correction for the longest sound waves, which phono3py's mesh samples poorly, gives 16% of the conductivity. In grains of 100 nm, whose walls scatter every phonon, it is 1.18 W/(m K), or 72% as much. That includes 0.22 W/(m K) of tunnelling, which was calculated again with the walls' scattering added to the modes' widths. Of the heat in those grains, tunnelling aside, half is carried below 40 cm⁻¹ and nine tenths below 100, and the lowest three branches carry 64%. With tunnelling, the conductivity within such a grain is 1.11 W/(m K) along a, 1.22 along b and 1.22 along c. Tunnelling isn't calculated again for the mean values without four-phonon scattering and with one isotope of each element, but is held at 0.22 W/(m K).", "By the fitted force constants, the lowest optical mode at Γ is 50 cm⁻¹, moving the atoms mostly along b, with 86% of its kinetic energy on U (74% on U2 and 13% on U1); and the lowest mode of the waves that double the cell, at q = (0, 0, 1/2), is 30 cm⁻¹, moving the atoms mostly along b, with 69% of its kinetic energy on U (38% on U2 and 31% on U1), 19% on S and 12% on Sr. Under 40 cm⁻¹ the fit can be off by tens of cm⁻¹, and can hide a weak instability. A mode can be low because its atoms are heavy, so these shares needn't show which atom is held most loosely.", "Its stability wasn't tested further by a spectrum from frozen waves."]}, "run_times": {"this_property": ["Drawing of randomly displaced supercells: 3 s on 4 vCPUs (Intel Xeon).", "r²SCAN single point, 34 runs (160 atoms, spin-polarised): from 31 min to 2.1 h (both of those: 18 k-points) on 32 vCPUs (Intel Xeon), summing to 30 h.", "r²SCAN single point, 39 runs (spin-polarised): from 6.9 min (96 atoms, 18 k-points) to 2.1 h (128 atoms, 20 k-points) on 16 vCPUs, summing to 27 h.", "r²SCAN single point, unfinished (160 atoms, 18 k-points, spin-polarised): 5.0 h on 32 vCPUs (Intel Xeon).", "phono3py and FourPhonon, phonon Boltzmann transport with three-phonon scattering and randomly sampled four-phonon processes, after a fit of force constants to given forces (32 atoms, 175 three-phonon q-points): 11 min on 16 vCPUs (AMD EPYC).", "Together these used 1558 vCPU-hours."]}}